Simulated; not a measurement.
{"formula": "CoBr2", "space_group": "P-3m1", "property": "infrared spectrum", "method": {"name": "r²SCAN+U+rVV10 (U = 2.3 eV on Co), from the harmonic vibrations at Γ and the Born charges, with those charges from Berry phases, and with the electronic permittivity in HSE06", "program": "dft", "known_error": "In our tests of r²SCAN on 200 measured infrared and Raman lines of 41 crystals, half of the frequencies were within 1.6% and nine in ten within 7%, soft ones worst, but no intensity was compared with a measurement; none of those tests was on a magnet."}, "notes": ["By symmetry, the optical modes are A1g + Eg, seen in Raman spectra alone; and A2u + Eu, seen in infrared spectra alone.", "Only a few kinds of bond are examined in naming a mode's motion, so it may also stretch others.", "The lines are at their harmonic, transverse frequencies. Stability away from Γ wasn't calculated. Intensities are areas, averaged over directions and for a mole of the formula as it's written. A relative one has the largest as 100, and is null where symmetry forbids the line. Brackets give the direction of the field that is absorbed. Only the main shares of the kinetic energy are given.", "The remaining notes are on the crystal's structure and ground state.", "In our tests on five chlorides and bromides, the gap in r²SCAN with a U was up to 1.5 eV too narrow.", "r²SCAN+U+rVV10 can choose the wrong magnetic order, or give one to a crystal that really has none."], "caution": "Some of these results are doubtful; see the notes after them.", "structure": {"cell": {"a": 3.745, "c": 6.101}, "sites": [["Co", "1a", 0, 0, 0], ["Br", "2d", "1/3", "2/3", 0.2356]], "relaxed_in": "r²SCAN+U+rVV10 (U = 2.3 eV on Co)", "starting_structure": "a calculated one from the Materials Project"}, "values": {"infrared_active_lines": 2, "strongest_line_cm-1": 173, "its_intensity_km_per_mol": 257, "total_intensity_km_per_mol": 296, "highest_polar_longitudinal_frequency_cm-1": 224, "lines": [{"frequency_cm-1": 100, "symmetry": "Eg", "relative_intensity": null, "raman_active": true, "kinetic_energy": "Br 100%"}, {"frequency_cm-1": 162, "symmetry": "A1g", "relative_intensity": null, "raman_active": true, "kinetic_energy": "Br 100%"}, {"frequency_cm-1": 173, "symmetry": "Eu (⊥ c)", "relative_intensity": 100, "raman_active": false, "kinetic_energy": "Co 73%, Br 27%", "motion": "stretches Co–Br"}, {"frequency_cm-1": 203, "symmetry": "A2u (∥ c)", "relative_intensity": 15, "raman_active": false, "kinetic_energy": "Co 73%, Br 27%", "motion": "stretches Co–Br"}]}, "ground_state": {"method": "r²SCAN+U+rVV10", "program": "dft", "energy_above_hull_meV_per_atom": 0, "magnetic_order": "antiferromagnetic"}, "notes_on_the_results": {"notes": ["Those differ slightly, which adds to the error of any difference between the runs, and can by itself fail a check.", "The field's k-mesh was a little too coarse. So HSE06's response is corrected by half of the change that PBEsol+U shows from that mesh to a converged one, since HSE06's electronic permittivity changed by about that share in our tests. Uncorrected, the mean electronic permittivity is 4.01. In our tests HSE06's electronic permittivity was 5% below the measured one in MnO, and 7 to 25% below PBEsol+U's in four oxides.", "The Born charges, as means over directions and each element's atoms, are 2.03 for Co and −1.01 for Br. A line's dipole needn't follow from the mean Born charges, since their principal values run from 1.32 to 2.38 for Co and from −1.19 to −0.66 for Br."]}, "run_times": {"this_property": ["r²SCAN+U+rVV10 finite-difference Γ-point phonons with their ground state (6 atoms, 144 k-points, spin-polarised): 26 s on 16 vCPUs (AMD EPYC).", "r²SCAN+U+rVV10 single point with Berry-phase polarisation, 4 runs (6 atoms, 192 k-points, spin-polarised): 11 to 40 s each on 4 vCPUs (AMD EPYC), summing to 93 s.", "HSE06 single point (6 atoms, 36 k-points, spin-polarised): 37 s on 16 vCPUs (AMD EPYC).", "HSE06 DFPT permittivity and Born charges with their ground state (6 atoms, 36 k-points, spin-polarised): 5.8 min on 16 vCPUs (AMD EPYC).", "PBEsol+U single point, 5 runs (6 atoms, spin-polarised): from 5 s (72 k-points) to 7 s (300 k-points) on 4 vCPUs (AMD EPYC), summing to 28 s.", "PBEsol+U search for the lowest filling of the orbitals, 2 runs (6 atoms, 36 k-points, spin-polarised, light settings): 3 to 9 s each on 4 vCPUs (AMD EPYC).", "PBEsol+U single point with band energies, 2 runs (6 atoms, 300 k-points, spin-polarised): 8 s (bands at 17 k-points) and 13 s (bands at 62 k-points) on 4 vCPUs (AMD EPYC).", "PBEsol+U DFPT permittivity and Born charges with their ground state (6 atoms, 36 k-points, spin-polarised): 32 s on 4 vCPUs (AMD EPYC).", "PBEsol+U DFPT permittivity and Born charges with their ground state (6 atoms, 144 k-points, further k-points of its own for the field's response, spin-polarised): 22 s on 16 vCPUs (AMD EPYC).", "Together these used 2.1 vCPU-hours."]}}